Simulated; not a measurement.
{"formula": "BaCaMgSbAs", "space_group": "Cmc2_1", "property": "piezoelectric response", "method": {"name": "r²SCAN+rVV10, from the Berry phases and stresses of strained cells, the Born charges and the vibrations at Γ, at 0 K, with the response to a field in r²SCAN", "program": "dft", "known_error": "In our tests of r²SCAN on three crystals like wurtzite, d₃₃ was 2 to 20% from the measured one, and a soft crystal's coefficients, or those whose electrons' and atoms' parts largely cancel, can be much further off."}, "notes": ["The coefficients are the independent ones of one domain, in Voigt's notation, with x along a and y in the plane of a and b. e is for a held strain, and d for a free crystal. Both change sign in the inverted crystal.", "The values leave out spin–orbit coupling.", "The remaining notes are on the crystal's structure and ground state.", "Without spin–orbit coupling, a narrow gap in r²SCAN+rVV10 of a compound of Sb, Te, Hg or Tl can be too wide as well as too narrow."], "values": {"largest_longitudinal_e_C_per_m2": 0.27, "largest_longitudinal_d_pC_per_N": 5.1, "largest_shear_d_pC_per_N": 9.8, "size_of_hydrostatic_d_pC_per_N": 1.5, "largest_longitudinal_g_mV_m_per_N": 34.0, "largest_thickness_coupling_k2_percent": 0.7, "largest_shear_thickness_coupling_k2_percent": 1.5, "largest_clamped_film_e31f_C_per_m2": 0.24, "largest_harvesting_figure_GPa": 0.39, "e_C_per_m2": {"e15": 0.14, "e24": 0.24, "e31": -0.02, "e32": 0.23, "e33": -0.02}, "d_pC_per_N": {"d15": 5.7, "d24": 9.8, "d31": -1.6, "d32": 3.8, "d33": -0.7}, "elastic_constants_GPa": {"C11": 87.2, "C12": 35.3, "C13": 16.4, "C22": 78.6, "C23": 16.5, "C33": 79.5, "C44": 24.2, "C55": 24.4, "C66": 35.1}}, "structure": {"cell": {"a": 4.596, "b": 18.399, "c": 7.204}, "sites": [["Ba", "4a", 0, 0.1913, 0], ["Ca", "4a", 0, 0.0203, 0.2775], ["Mg", "4a", 0, 0.4113, 0.117], ["Sb", "4a", 0, 0.1648, 0.511], ["As", "4a", 0, 0.4478, 0.4893]], "relaxed_in": "r²SCAN+rVV10", "starting_structure": "a calculated one from the Open Quantum Materials Database"}, "ground_state": {"method": "r²SCAN+rVV10", "program": "dft", "energy_above_hull_meV_per_atom": 8, "magnetic_order": "none"}, "notes_on_the_results": {"notes": ["The longitudinal e is largest in size along (x, y, z) = (0.00, 0.82, 0.57), at +0.27 C/m². Of that, +0.05 comes from the electrons with the atoms held, and +0.22 from the atoms' shifts, to which the vibration at 104 cm⁻¹ (59% Ba, 22% Sb and 16% As, by kinetic energy) gives +0.16.", "A plate's most nearly longitudinal thickness vibration has a coupling k² of up to 0.7%, with the plate's normal along (x, y, z) = (0.00, 0.81, 0.59). Along it, the static permittivity with the cell held is 16.7, and the stiffness against stretching is 73 GPa. A shear thickness vibration's k² is up to 1.5%, with the normal along b. Its motion is along (x, y, z) = (0.00, 0.00, 1.00), with an e of 0.24 C/m² in size and a stiffness at zero field of 24.2 GPa. The static permittivity along that normal is 17.1.", "In a film that its substrate holds in the plane, the transverse coefficient e₃₁,f, which is the charge on its faces for a stretch in the plane, is up to 0.24 C/m² in size, with the film's normal along (x, y, z) = (0.00, 0.88, 0.48). With that normal, e₃₁,f is −0.24 C/m² for a stretch along (x, y, z) = (0.00, −0.48, 0.88), against −0.10 for one across that. Of the −0.24, −0.10 comes from the electrons with the atoms held, and −0.14 from the atoms' shifts, to which the vibration at 104 cm⁻¹ (59% Ba, 22% Sb and 16% As, by kinetic energy) gives −0.22. The harvesting figure e₃₁,f²/ε is up to 0.39 GPa, with the normal along c, where the film's relative permittivity is 15.9.", "In size, the largest longitudinal d is 5.1 pC/N, along (x, y, z) = (0.00, 0.83, 0.56). The largest voltage coefficient g of a plate with electrodes on its faces, which is d over the free crystal's permittivity, both along its normal, is 34.0 mV m/N, along (x, y, z) = (0.00, 0.82, 0.57). The largest shear coefficient of any cut is 9.8 pC/N in size, with the field along b, and the shear in a plane that contains the field. The hydrostatic coefficient, which is the polarisation that an equal pressure on all sides gives, is 1.5 pC/N in size. For a field along the polar axis, in whichever sense gives the larger result, the least of the three principal strain coefficients is −1.6 pC/N."]}, "run_times": {"this_property": ["r²SCAN+rVV10 finite-difference Γ-point phonons with their ground state (10 atoms, 120 k-points): 4.5 min on 16 vCPUs (AMD EPYC).", "r²SCAN DFPT permittivity and Born charges with their ground state (10 atoms, 120 k-points, 360-point k-mesh for the density and further k-points of its own for the field's response): 75 s on 16 vCPUs (AMD EPYC).", "r²SCAN+rVV10 single point with Berry-phase polarisation, 7 runs (10 atoms, 245 k-points): 10 to 31 s each on 16 vCPUs, summing to 2.3 min.", "Together these used 2.1 vCPU-hours."]}}